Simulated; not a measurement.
{"formula": "SrRhZn11", "space_group": "C2/m", "property": "orbital make-up of the electronic states", "method": {"name": "r²SCAN, with Löwdin's projections of the states", "program": "our DFT code", "known_error": "In our tests on 61 crystals, our DFT code and VASP agreed within 0.05 eV on a centre and 1 point on a share nine times in ten, but another choice of orbitals often changes a share by 10 to 60% of itself, and typically moves a centre by 0.1 eV, or by 0.3 for an early metal's d and 0.7 for a metal's p."}, "notes": ["Our DFT code projects the states on free atoms' orbitals, made orthogonal by Löwdin's method, and our own script averages over energy, so counts and shares are approximate.", "A shell's centre is the mean energy of the middle 80% of its filled states, over all its element's atoms, and its marks are the means around their 10% and 90% points. Its count includes its share of the bonds, so a formally empty shell has one too.", "In our tests against measurement (in arXiv:1505.05245 and arXiv:2007.11150), r²SCAN put the d states of Zn and Cd 1.6 to 3.2 eV too high.", "Energies are from the Fermi level, and states are counted down to −12 eV, or −17 for Zn 3d. A shell may have gaps between its marks, so its centre is a mean and needn't be a level. Weight in a distant band can pull a mark far out, and the centre too.", "Densities of states are of both spins, and are converged to about 5%, except beside narrow peaks and in dips. Those at the Fermi level are averaged over about 0.1 eV, so beside a steep edge they take in its tail.", "The empty d shell of Sr is projected on for the shares, and not for the counts.", "The d shell of Sr is wide enough to take in part of the neighbours' states, so its weight at the Fermi level can be too high."], "caution": "Some of these results are doubtful; see the notes after them.", "values": {"filled_shells": {"Rh 4d": {"electrons_per_atom": 8.9, "centre_eV": -2.54, "lower_mark_eV": -4.8, "upper_mark_eV": -1.1}, "Zn 3d": {"electrons_per_atom": 10.0, "centre_eV": -7.64, "lower_mark_eV": -8.3, "upper_mark_eV": -7.1}}, "states_at_the_fermi_level_per_eV_per_atom": 0.36, "mean_states_per_eV_per_atom_in_ranges_from_the_fermi_level": {"−1.5 to 0 eV": 0.36, "−0.3 to 0 eV": 0.33, "0 to 0.3 eV": 0.36, "0 to 1.5 eV": 0.28}, "shares_at_the_fermi_level_percent": {"Sr 4d": 23, "Rh 4d": 12, "Zn 3d": 2, "the rest": 64}, "states_at_the_fermi_level_per_eV_per_atom_of_its_element": {"Sr 4d": 1.06, "Rh 4d": 0.55, "Zn 3d": 0.009}}, "structure": {"cell": {"a": 5.07, "b": 12.819, "c": 6.864, "beta": 112.39}, "sites": [["Sr", "2a", 0, 0, 0], ["Rh", "2d", 0, 0.5, 0.5], ["Zn", "2c", 0, 0, 0.5], ["Zn", "4e", 0.25, 0.25, 0], ["Zn", "8j", 0.1127, 0.3837, 0.2315], ["Zn", "8j", 0.1996, 0.1758, 0.36]], "relaxed_in": "r²SCAN", "starting_structure": "a calculated one from the Alexandria database"}, "ground_state": {"method": "r²SCAN", "program": "our DFT code", "energy_above_hull_meV_per_atom": 62, "magnetic_order": "none"}, "notes_on_the_results": {"notes": ["Within 1.5 eV of the Fermi level the density of states, per eV and atom and averaged over about 0.1 eV, is highest (0.46) at −1.05 eV. Within 1.5 eV of the Fermi level it is lowest (0.21) at the upper end of that range.", "The rest of the states lies in shells that aren't named, such as most elements' outer s, or in no orbital, as between the atoms. At the Fermi level it is so large that the named shells are a poor description. Most metals' empty p shells aren't projected on, so their neighbours' counts and shares take in part of that weight."]}, "run_times": {"this_property": ["Our DFT code, r²SCAN single point with density of states, 2 runs (13 atoms, 384 k-points, 2,475-point k-mesh for the density of states): 44 s to 2.5 min each on 16 vCPUs.", "Of these, the runs added for the analysis of the shells (methods run: r²SCAN) used 39 vCPU-minutes.", "Of these, the runs added for the analysis of the Fermi level (methods run: r²SCAN) used 12 vCPU-minutes.", "A calculation may also rest on runs that weren't added for it."]}}